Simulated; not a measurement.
{"material": "amorphous La₅₄Hf₄₆ oxynitride with 33% N", "nominal_atomic_percent": {"Hf": 18.51, "La": 21.73, "N": 19.72, "O": 40.04}, "how_its_cells_were_made": "The learned potential PET-MAD-S 1.6 cooled 6 melts of about 102 atoms (starting temperature 4500 K) at 98 to 99 K/ps, with its pressure corrected to DFT's, to 45% of their starting temperature, and then to 300 K in a few ps. VASP, in r²SCAN+rVV10 without spin, then relaxed each glass's atoms and volume at 0 K. Springs kept the hot anions from pairing. So fast a quench leaves more disorder than a real glass has, and the composition may really crystallise or unmix.", "cells": 6, "density": {"method": "The volume that VASP's r²SCAN+rVV10 gave after the learned potential's quench.", "known_error": "It was 4% from the measured density (root mean square) in 45 oxide glasses and dense films.", "g_per_cm3": 7.57}, "thermal_conductivity": {"method": "Calculated by the harmonic theory of Allen and Feldman, in r²SCAN+rVV10 without spin, by our plane-wave PAW DFT code. That relaxed each cell's atoms again at its volume, to 0.003 eV/Å, and found its force constants by perturbation theory, at 500 eV and Γ. They were interpolated to 4×4×4 wavevectors, with the long-ranged forces of the Born charges. A mode's diffusivity sums its couplings to the others by the heat flux, and we gave that sum's delta function a Gaussian's standard deviation of 0.86 to 0.89 meV, which is four spacings of the lower half of the modes. The modes have Bose–Einstein statistics, and the structure is frozen at every temperature. Anharmonicity, the long free paths of sound waves, any electrons' heat and a film's interfaces are left out.", "known_error": "It usually reads low, and it failed its check on films. For about 55 bulk oxide glasses at room temperature, it gave a median 0.8 of the measured value, and 0.65 to 1.1 for eight in ten. About a quarter of those were measured as diffusivities, which we multiplied by our own heat capacities. For 19 oxide and nitride films the median was 0.8 too, but that range was 0.5 to 1.6, and it predicted the changes between one laboratory's films no better than assuming none. In–Zn and In–Ga–Zn oxides read 0.45 to 0.75, and no oxide of Hf or Zr could be checked. Other temperatures are nearly unchecked, and the cold values can be much lower still, as Si₃N₄'s was at 100 K.", "numerical_tests": "In tests on three to fourteen oxide cells each, other k-points, a higher cutoff or HSE06 moved the value at 300 K by under 2%. Twice the atoms moved Al₂O₃'s by 2%, and SiO₂'s by −1 ± 8%. VASP's force constants, with our own sum, agreed within 3% in two cells.", "at_300_k_w_per_m_k": 0.719, "its_standard_error_over_the_cells": 0.008, "by_cell_at_300_k_w_per_m_k": {"1": 0.702, "2": 0.72, "3": 0.7, "4": 0.71, "5": 0.741, "6": 0.743}, "thermal_diffusivity_at_300_k_mm2_per_s": 0.34, "by_temperature_w_per_m_k": {"100 K": 0.404, "150 K": 0.529, "200 K": 0.617, "250 K": 0.678, "300 K": 0.719, "400 K": 0.77, "500 K": 0.797, "600 K": 0.813}}, "minimum_thermal_conductivity": {"method": "Cahill and Pohl's formula, for comparison, with the speeds of sound from Voigt's averages of VASP's r²SCAN+rVV10 elastic constants. For those a learned potential proposed how the ions follow a strain.", "known_error": "For about 75 oxides and nitrides, the value at 300 K was a median 1.0 times the measured one, and 0.7 to 1.6 for eight in ten. Such cells' Young's moduli average about a fifth under the measured ones, so the speeds are probably a tenth low.", "longitudinal_and_transverse_speeds_km_per_s": [4.35, 2.22], "at_300_k_w_per_m_k": 0.72, "at_high_temperature_w_per_m_k": 0.77}, "thermodynamics": {"method": "Our harmonic sums over the same r²SCAN+rVV10 modes of our DFT code, at constant volume.", "known_error": "They weren't checked against measurements. They leave out anharmonicity, expansion, the glass transition and the configurational entropy.", "heat_capacity_j_per_g_k": {"100 K": 0.139, "150 K": 0.193, "200 K": 0.233, "250 K": 0.26, "300 K": 0.28, "400 K": 0.304, "500 K": 0.317, "600 K": 0.325}, "vibrational_entropy_at_300_k_j_per_k_and_mole_of_atoms": 24.5, "zero_point_energy_mev_per_atom": 56.7}, "vibrations": {"method": "Our sums over the same harmonic r²SCAN+rVV10 modes and Allen–Feldman diffusivities of our DFT code, with the cells pooled. A participation ratio is 1 where all atoms share a mode's energy equally.", "known_error": "They weren't checked against measurements. In four cells of various glasses, VASP's wavenumbers agreed within about 5 cm⁻¹ (root mean square). So small a cell describes the lowest band poorly, and overstates a localised mode's participation ratio.", "columns": ["per cent of the modes", "their mean diffusivity in mm²/s", "per cent of the conductivity at 300 K", "their mean participation ratio at Γ", "per cent of the infrared intensity at Γ, by the Born charges of every cell"], "by_wavenumber_per_cm": {"0 to 50": [3.3, 0.682, 8.2, 0.23, 0.3], "50 to 100": [11.8, 0.458, 19.4, 0.28, 1.4], "100 to 150": [13.0, 0.386, 17.7, 0.3, 2.9], "150 to 200": [10.9, 0.294, 10.9, 0.34, 4.9], "200 to 250": [8.2, 0.216, 5.8, 0.32, 7.9], "250 to 300": [7.7, 0.269, 6.5, 0.29, 16.4], "300 to 350": [7.5, 0.316, 7.0, 0.29, 16.3], "350 to 400": [6.8, 0.311, 5.9, 0.28, 14.7], "400 to 450": [6.1, 0.3, 4.8, 0.26, 9.1], "450 to 500": [5.8, 0.308, 4.3, 0.26, 7.4], "500 to 550": [5.2, 0.324, 3.7, 0.25, 5.8], "550 to 600": [4.4, 0.303, 2.7, 0.23, 5.3], "600 to 650": [2.9, 0.329, 1.7, 0.18, 2.7], "650 to 700": [2.2, 0.214, 0.8, 0.13, 1.8], "700 to 750": [2.0, 0.152, 0.4, 0.1, 1.4], "750 to 800": [1.3, 0.055, 0.1, 0.05, 1.1], "800 to 850": [0.7, 0.032, 0.0, 0.04, 0.6], "850 to 900": [0.1, 0.011, 0.0, 0.02, 0.1]}}, "dielectric_response": {"method": "Perturbation theory in r²SCAN+rVV10 by our DFT code, on a shifted 2×2×2 mesh, with the ions' part from the harmonic modes at Γ. One soft mode can dominate that part in a cell, so these are medians over every cell.", "known_error": "These weren't themselves checked against measurements. In 356 oxide cells both constants were a median 2% above those of a method in VASP, whose static constant erred by about 25% against measured oxides. That one was 1.6 to 1.8 times too high for five of nine films with much La or Zr, and only 0.4 to 0.6 of the four highest measured constants, those of Nb₂O₅, SrTa₂O₆, LaLuO₃ and a bismuth borate.", "electronic_dielectric_constant": 5.12, "static_dielectric_constant": 25.5, "mean_born_charges_e": {"Hf": 4.36, "La": 4.18, "N": -3.22, "O": -2.68}}, "run_times": ["r²SCAN+rVV10 relaxation, perturbation theory with a field and Allen–Feldman sums in our DFT code, 6 runs (99 to 102 atoms): 954 to 1,078 s each on 16 vCPUs (AMD EPYC)."]}